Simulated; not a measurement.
{"formula": "SrZnTi2O6", "space_group": "C2/c", "property": "Bader charges", "method": {"name": "r²SCAN, with Bader's analysis of the density", "program": "our DFT code", "known_error": "In our tests on over 100 crystals, our DFT code's and VASP's mean charges of an element differed by 0.01 e in the median, and by about 0.3 e at most, in perchlorates, where our DFT code's match a calculation with all the electrons."}, "notes": ["Sites are numbered by element in the order of the structure's list, and are given only where an element's atoms differ by 0.05 e or more.", "A Bader charge is not an oxidation state: in a salt it's usually smaller, and in an alloy it also counts how the atoms share the space.", "Our own script averages the atoms' charges, and gives any maximum of the density on a bond between two like atoms of a non-metal or metalloid to those atoms.", "The remaining notes are on the crystal's structure and ground state.", "In a wide-gap oxide of Ti, V, Nb, Ta, Mo or W, the gap in r²SCAN is typically 0 to 15% below the measured edge of absorption, by our tests."], "values": {"mean_charges_e": {"Sr": 1.66, "Zn": 1.34, "Ti": 2.27, "O": -1.26}, "charges_of_unlike_sites_e": {"O1": -1.22, "O2": -1.27, "O3": -1.28}, "mean_basin_volumes_Å3": {"Sr": 17.5, "Zn": 11.7, "Ti": 7.9, "O": 16.6}}, "structure": {"cell": {"a": 9.247, "b": 11.028, "c": 6.262, "beta": 114.74}, "sites": [["Sr", "4e", 0, 0.1061, 0.25], ["Zn", "4e", 0, 0.7973, 0.25], ["Ti", "8f", 0.146, 0.4212, 0.1734], ["O", "8f", 0.0958, 0.2713, 0.06], ["O", "8f", 0.1181, 0.4558, 0.4535], ["O", "8f", 0.1379, 0.0808, 0.6889]], "relaxed_in": "r²SCAN", "starting_structure": "a calculated one from the Alexandria database"}, "ground_state": {"method": "r²SCAN", "program": "our DFT code", "energy_above_hull_meV_per_atom": 69, "magnetic_order": "none"}, "run_times": {"this_property": ["Our DFT code, r²SCAN single point with Bader charges (20 atoms, 144 k-points): 15 s on 16 vCPUs (AMD EPYC)."]}}